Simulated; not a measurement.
{"formula": "Ca2Au3ZnSi4", "space_group": "P-4m2", "property": "electric field gradients and quadrupole couplings", "method": {"name": "r²SCAN", "program": "dft", "known_error": "These runs use's own PAW data, which differ from the ground state's."}, "notes": ["The gradients are for atoms at rest. Vzz is the tensor's principal value of largest size. A coupling is the size of eQVzz/h, for the isotope's tabulated quadrupole moment Q (Stone, IAEA, INDC(NDS)-0833, 2021). A site's number counts its element's sites in the structure's order.", "Spin–orbit coupling is left out, which can move the gradients at and beside Au. In our tests it moved some heavy elements' by next to nothing, and Bi's in Bi₂Se₃ by over half."], "caution": "Some of these results are doubtful; see the notes after them.", "structure": {"cell": {"a": 4.135, "c": 10.843}, "sites": [["Ca", "2g", 0, 0.5, 0.2425], ["Au", "1a", 0, 0, 0], ["Au", "2g", 0, 0.5, 0.6373], ["Zn", "1b", 0.5, 0.5, 0], ["Si", "1c", 0.5, 0.5, 0.5], ["Si", "1d", 0, 0, 0.5], ["Si", "2g", 0, 0.5, 0.8626]], "relaxed_in": "r²SCAN", "starting_structure": "a calculated one from the Alexandria database"}, "values": {"sites": {"Ca": {"Vzz_1e21_V_per_m2": 1.46, "asymmetry": 0.01, "isotope": "43Ca", "quadrupole_coupling_size_MHz": 1.44, "highest_NQR_line_MHz": 0.308}, "Au1": {"Vzz_1e21_V_per_m2": -13.5, "asymmetry": 0.0, "Vzz_axis": "along c", "isotope": "197Au", "quadrupole_coupling_size_MHz": 179, "highest_NQR_line_MHz": 89.4}, "Au2": {"Vzz_1e21_V_per_m2": -18.4, "asymmetry": 0.06, "Vzz_axis": "along c (towards a neighbouring Si)", "isotope": "197Au", "quadrupole_coupling_size_MHz": 243, "highest_NQR_line_MHz": 121}, "Zn": {"Vzz_1e21_V_per_m2": -3.42, "asymmetry": 0.0, "isotope": "67Zn", "quadrupole_coupling_size_MHz": 10.1, "highest_NQR_line_MHz": 3.02}, "Si1": {"Vzz_1e21_V_per_m2": -3.51, "asymmetry": 0.0}, "Si2": {"Vzz_1e21_V_per_m2": -3.5, "asymmetry": 0.0}, "Si3": {"Vzz_1e21_V_per_m2": 0.98, "asymmetry": 0.46}}}, "ground_state": {"method": "r²SCAN", "program": "dft", "energy_above_hull_meV_per_atom": 36, "magnetic_order": "none"}, "notes_on_the_results": {"notes": ["By Löwdin's projections in the DFT code, Au1's d orbitals hold 9.58 electrons, and dxy + dx²−y² − (dxz + dyz)/2 − dz² is +0.05, with z along the axis of Vzz; Au2's d orbitals hold 9.50 electrons, and dxy + dx²−y² − (dxz + dyz)/2 − dz² is +0.01, with z along the axis of Vzz. These counts move charge from anions to cations, so they compare only between sites with like neighbours, and to about 0.03 electron. A positive imbalance makes Vzz more positive, but uneven p orbitals, which aren't counted, often outweigh it.", "The gradient at Au1 and Au2 is less sure than the known error says. Those of linear gold(I) were 11 to 38% too small, and those of square-planar gold(III) up to 1.9 mm/s off, most of all where the measured one is near zero.", "At Ca, Zn, Si1, Si2 and Si3, a coarser mesh of k-points may change the gradient by up to a quarter, or by 0.04 × 10²¹ V/m² where it is small."]}, "run_times": {"this_property": ["r²SCAN single point with electric field gradients (10 atoms, 2,250 k-points): 1.7 min on 4 vCPUs (Intel Xeon).", "r²SCAN single point with electric field gradients on a coarser k-mesh as a check (10 atoms, 968 k-points): 74 s on 4 vCPUs (Intel Xeon).", "r²SCAN single point (10 atoms, 486 k-points): 32 s on 4 vCPUs (AMD EPYC).", "Together these used 14 vCPU-minutes."]}}